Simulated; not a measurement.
{"formula": "HfCo2Si2", "space_group": "I4/mmm", "property": "Bader charges", "method": {"name": "r²SCAN, with Bader's analysis of the density", "program": "our DFT code", "known_error": "In our tests on over 100 crystals, our DFT code's and VASP's mean charges of an element differed by 0.01 e in the median, and by about 0.3 e at most, in perchlorates, where our DFT code's match a calculation with all the electrons."}, "notes": ["A Bader charge is not an oxidation state: in a salt it's usually smaller, and in an alloy it also counts how the atoms share the space.", "Our own script averages the atoms' charges, and gives any maximum of the density on a bond between two like atoms of a non-metal or metalloid to those atoms.", "Electrons between the atoms, as in an electride, count as an atom's unless the density has a maximum there.", "The values leave out spin–orbit coupling."], "values": {"mean_charges_e": {"Hf": 1.77, "Co": -0.73, "Si": -0.15}, "mean_basin_volumes_Å3": {"Hf": 13.2, "Co": 12.8, "Si": 13.3}}, "structure": {"cell": {"a": 3.7, "c": 9.545}, "sites": [["Hf", "2a", 0, 0, 0], ["Co", "4d", 0, 0.5, 0.25], ["Si", "4e", 0, 0, 0.3782]], "relaxed_in": "r²SCAN", "starting_structure": "a calculated one from the Materials Project"}, "ground_state": {"method": "r²SCAN", "program": "our DFT code", "energy_above_hull_meV_per_atom": 0, "magnetic_order": "none"}, "run_times": {"this_property": ["Our DFT code, r²SCAN single point with Bader charges (5 atoms, 1,600 k-points): 27 s on 4 vCPUs (Intel Xeon)."]}}